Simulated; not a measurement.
{"material": "amorphous Ni₅₅Hf₂₅Zr₂₀", "nominal_atomic_percent": {"Hf": 25.0, "Ni": 55.0, "Zr": 20.0}, "how_its_cells_were_made": "The learned potential PET-MAD-S 1.6 cooled 6 melts of about 100 atoms (starting temperature 2100 to 2400 K) at 17 to 19 K/ps, with its pressure corrected to DFT's, to 45% of their starting temperature, and then to 300 K in a few ps. VASP, in r²SCAN at one k-point, without spin, then relaxed each glass's atoms and volume at 0 K. So fast a quench leaves more disorder than a real glass has, and the composition may really crystallise or unmix.", "cell": "Number 3 of 6. One cell's values scatter about the glass's.", "atoms_in_the_cell": {"Hf": 25, "Ni": 55, "Zr": 20}, "structure": {"method": "A learned potential's quench, relaxed in r²SCAN by VASP.", "cubic_cell_side_angstrom": 11.592, "positions_angstrom": {"Hf": [[2.16, 11.44, 4.74], [7.05, 8.69, 1.49], [7.38, 6.79, 7.27], [7.46, 5.65, 10.23], [10.33, 1.2, 7.84], [10.71, 9.69, 4.62], [4.29, 2.32, 2.0], [0.5, 3.95, 3.02], [9.77, 4.32, 7.97], [5.39, 2.55, 7.08], [9.41, 4.17, 0.69], [1.76, 8.32, 5.34], [0.32, 6.95, 9.68], [3.53, 4.2, 4.72], [8.23, 2.77, 5.54], [11.21, 9.6, 1.33], [7.55, 10.1, 4.16], [10.96, 1.36, 4.42], [0.93, 3.21, 6.34], [11.09, 9.42, 7.94], [2.55, 6.71, 2.79], [4.69, 6.9, 8.97], [10.91, 1.45, 1.26], [6.82, 6.84, 4.06], [6.03, 0.06, 2.14]], "Ni": [[5.46, 4.34, 9.34], [1.13, 5.71, 4.84], [9.18, 8.47, 2.85], [10.51, 4.03, 5.21], [5.83, 9.14, 8.25], [9.45, 7.11, 8.95], [6.18, 8.61, 5.86], [9.86, 1.93, 10.55], [1.21, 7.71, 0.81], [0.68, 11.51, 2.67], [6.73, 0.6, 5.48], [1.08, 9.36, 10.54], [5.05, 7.32, 2.19], [8.73, 8.05, 5.39], [9.64, 11.18, 2.79], [1.75, 2.48, 0.87], [5.53, 7.83, 11.14], [9.62, 3.09, 3.04], [8.28, 1.97, 1.18], [11.02, 11.38, 10.7], [2.77, 7.38, 10.55], [7.23, 4.25, 7.62], [5.67, 2.49, 4.34], [3.23, 11.36, 2.3], [1.83, 9.37, 2.94], [2.05, 2.04, 3.42], [5.04, 5.08, 2.96], [4.62, 0.42, 4.19], [2.88, 4.28, 2.06], [3.03, 3.47, 7.82], [3.03, 4.99, 9.61], [7.75, 1.23, 7.58], [0.96, 11.21, 8.94], [3.3, 1.94, 5.68], [1.84, 8.17, 8.19], [4.81, 5.19, 7.12], [8.04, 1.22, 3.5], [8.93, 11.25, 9.29], [2.21, 10.2, 7.02], [8.52, 5.39, 5.63], [0.2, 11.45, 6.37], [9.19, 0.16, 5.59], [6.45, 3.74, 0.23], [0.13, 7.65, 3.25], [0.73, 4.58, 8.61], [6.23, 4.63, 5.32], [3.97, 8.27, 6.79], [6.27, 1.37, 11.59], [10.43, 4.95, 10.27], [4.25, 0.19, 0.03], [11.41, 5.96, 1.55], [5.97, 10.25, 11.4], [4.33, 6.7, 4.95], [7.23, 6.07, 1.28], [10.15, 9.2, 10.38]], "Zr": [[8.57, 11.22, 0.21], [1.42, 4.87, 11.59], [7.66, 2.65, 9.78], [9.63, 7.17, 0.3], [4.55, 5.5, 0.31], [0.63, 2.38, 9.92], [8.07, 10.13, 7.14], [2.69, 0.97, 7.97], [4.45, 9.24, 3.83], [3.97, 2.58, 10.44], [1.84, 0.03, 0.06], [7.67, 8.78, 9.9], [9.75, 6.0, 3.49], [10.8, 6.74, 6.44], [3.51, 9.8, 9.41], [2.33, 5.96, 7.12], [4.81, 10.83, 6.53], [3.54, 9.1, 0.85], [6.09, 0.1, 9.29], [7.16, 3.81, 2.77]]}}, "density": {"method": "The volume that VASP's r²SCAN gave after the learned potential's quench.", "known_error": "Against 31 measured amorphous metals it was 3% high on average, and its root-mean-square error in a change was 9%.", "g_per_cm3": 10.1}, "resistivity": {"method": "Calculated by the Kubo–Greenwood formula, in r²SCAN without spin, by our plane-wave PAW DFT code, at 500 eV on a shifted 3×3×3 mesh. The formula's delta function is broadened to a half-width of 0.1 eV at 1/e of its height. The conductivity is averaged over the axes. The structure is VASP's relaxed one, with no thermal motion, so the temperature enters only by the Fermi function. Spin–orbit coupling, localisation beyond the cell, and a real sample's impurities, voids and surfaces are left out.", "known_error": "It narrowly missed our bar on 93 measured amorphous metals with under 40% of Mn, Fe and Co. It was about 10% low on average, and the root-mean-square error of the logarithm was 26% (32% among films), against 53% for one constant. By a split made afterwards, the 71 that are based on transition metals give 21% against 28%, with 83% of clearly different pairs in the right order, where our bar is 85%. All ten that measure over 300 µΩ cm came out at 0.4 to 0.7 of that. Only one of the 93 held nitrogen, and none was a boride or phosphide of an early transition metal.", "at_300_k_microohm_cm": 187.0, "at_other_broadenings_microohm_cm": {"0.05 eV": 195.0, "0.2 eV": 180.0, "0.4 eV": 172.0}, "notes_on_the_results": {"cautions": ["Among the checked alloys that were calculated at 100 to 200 µΩ cm, one constant did as well as this method (22%), so a small difference from another such alloy may not be real."]}}, "density_of_states": {"method": "Our sums over the same levels, in r²SCAN without spin, by our plane-wave PAW DFT code, each broadened by exp(−x²/s²) with s = 0.15 eV, and counting both spins.", "known_error": "It wasn't checked against measurements. A measured Sommerfeld coefficient is larger than the bare one, by the electrons' coupling to vibrations and spins.", "at_the_fermi_level_per_ev_and_atom": 0.77}, "run_times": ["r²SCAN ground state and Kubo–Greenwood sums in our DFT code (100 atoms): 444 s on 16 vCPUs (AMD EPYC)."]}